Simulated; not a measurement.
{"formula": "C6H4N2O", "space_group": "P2_1/c", "property": "band gap", "method": {"name": "HSE06, without phonons or spin–orbit coupling, but for the values that name the coupling", "program": "dft", "known_error": ""}, "notes": ["HSE06's band edges were sought on its k-mesh, at points where the ground state's bands lie at or near their edges, and where its own levels pointed to a narrower gap. So a place that symmetry doesn't fix is usually taken from those bands, and is only rough.", "Coordinates of k are in the reciprocal axes of the conventional cell."], "values": {"band_gap_eV": 3.38, "gap_type": "indirect", "valence_top_at": "Γ", "conduction_bottom_at": "near k = (0, 0.44, 0)", "least_direct_gap_eV": 3.43, "least_direct_gap_at": "near k = (0, 0.33, 0)", "band_gap_with_spin_orbit_eV": 3.38}, "structure": {"cell": {"a": 7.708, "b": 5.955, "c": 11.332, "beta": 88.79}, "sites": [["C", "4e", 0.0913, 0.2287, 0.3915], ["C", "4e", 0.1876, 0.112, 0.956], ["C", "4e", 0.2355, 0.158, 0.0719], ["C", "4e", 0.2348, 0.5942, 0.4055], ["C", "4e", 0.3264, 0.4995, 0.6338], ["C", "4e", 0.3255, 0.7469, 0.4707], ["H", "4e", 0.2016, 0.1845, 0.6143], ["H", "4e", 0.2007, 0.6348, 0.3158], ["H", "4e", 0.372, 0.0255, 0.2223], ["H", "4e", 0.3717, 0.5924, 0.9381], ["O", "4e", 0.4511, 0.6518, 0.1444], ["N", "4e", 0.0123, 0.0974, 0.3398], ["N", "4e", 0.3697, 0.7011, 0.5842]], "relaxed_in": "r²SCAN+rVV10", "starting_structure": "a measured one from the Crystallography Open Database"}, "ground_state": {"method": "r²SCAN+rVV10", "program": "dft", "energy_above_hull_meV_per_atom": 423, "band_gap_eV": 2.63, "magnetic_order": "none"}, "notes_on_the_results": {"notes": ["Spin–orbit coupling doesn't change the gap in r²SCAN on this structure, and so is taken not to change HSE06's.", "The remaining notes are on the crystal's structure and ground state.", "Its volume ends 6% smaller than in the measured structure from which it began. The calculation leaves out thermal and zero-point expansion."]}, "run_times": {"this_property": ["HSE06 single point with band energies (52 atoms, 18 k-points, bands at 7 k-points): 20 s on 16 vCPUs (AMD EPYC 9R45).", "r²SCAN single point (52 atoms, 18 k-points): 21 s on 4 vCPUs (Intel Xeon Platinum 8488C).", "r²SCAN single point (52 atoms, 80 k-points): 17 s on 16 vCPUs (Intel Xeon).", "r²SCAN single point with band energies, 3 runs (52 atoms, 18 k-points): from 5 s (bands at 10 k-points) to 25 s (bands at 71 k-points) on 16 vCPUs, summing to 38 s.", "r²SCAN+SOC single point with band energies (52 atoms, 18 k-points, with a search for the band edges over many further k-points): 15 s on 16 vCPUs (AMD EPYC).", "Together these used 25 vCPU-minutes.", "Of these, the runs added for a study of the band edges with spin–orbit coupling (methods run: r²SCAN, r²SCAN+SOC) used 20 vCPU-minutes.", "A calculation may also rest on runs that weren't added for it."]}}